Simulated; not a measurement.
{"reaction": "[Sn(OEt)2]2 → 2 Sn(OEt)2", "what": "Splitting the dimer of diethoxotin, in the gas", "ligands": {"OEt": "ethoxo"}, "about": "Each species is calculated as one uncharged molecule in vacuum, in its lowest form found, whatever its form in a real solid, liquid or vapour. Molecules are chosen to fill series, and some have never been made.", "series": ["Splitting the dimer of M(OEt)2, in the gas", "Splitting the dimer of SnZ2, in the gas"], "method": {"program": "The DFT code, in Gaussian basis sets, with all electrons and scalar relativity (X2C).", "structures": "Shapes, conformers and spins were searched with the learned potential OrbMol-v2. The lowest few of each spin were then relaxed in PBE0-D3(BJ), which also gave the harmonic vibrations. That used x2c-TZVPPall on C and H, and the energies' basis on other atoms.", "energies": "Single points on those structures, each with a search for lower electronic states, in x2c-TZVPPall (quadruple zeta from K on) with added diffuse functions, and with no counterpoise correction. Open shells are unrestricted, and so is a singlet where that lowers it. Each species has the spin that is lowest in ωB97M-V, which is the main method. ωB97M(2) is a double hybrid.", "CCSD(T)": "On restricted Hartree–Fock orbitals, in x2c-TZVPPall, plus MP2's change on going to x2c-QZVPPall with added diffuse functions. Hf to Hg instead have cc-pwCVTZ-PP and cc-pwCVQZ-PP, with core potentials. The valence is correlated, with any shells just under it, and the rest is frozen. It isn't extrapolated to a complete basis.", "thermal_terms": "An ideal gas at 1 bar, of rigid rotors with PBE0-D3(BJ)'s unscaled harmonic vibrations. The entropy of modes under about 100 cm⁻¹ is damped by Grimme's formula. Only one conformer counts, so entropies and free energies of floppy molecules are rough. All the methods share these terms, and the spin–orbit shift.", "charges_and_bond_orders": "Intrinsic charges and spin populations come from the DFT code's own form of intrinsic atomic orbitals, and bond orders are Wiberg–Mayer indices in similar orbitals.", "spin_orbit_coupling": "Its shift is that of self-consistent two-component PBE0, in a triple-zeta basis with spin–orbit core potentials on heavy atoms. A light degenerate radical has its first-order lowering instead, and a free F, Cl or Br atom has its hydride's shift plus that lowering (an atom's from the DFT code's built-in PBE atom)."}, "check_against_measurements": "This reaction counts as unchecked, as the check had too few cases like it. On 20 measured enthalpies of splitting dimers (halides of Li, Na, K, Al, Ga, In, Sn and Fe, and Al2Me6), ωB97M-V is off by a mean of 5 kJ/mol (3.1%), and passes the marks that were set beforehand.", "check_of_the_search": "Of 139 random reactions that were searched again, with 2.5 times the effort and other random starts, 0 of 263 species and 2 of 32 saddles came out over 4 kJ/mol lower. The largest fall in a barrier was 41 kJ/mol (13%). The reaction enthalpies moved by a mean of 0.1 kJ/mol (0.04%). That leaves out 1 whose repeat hadn't ended.", "products_less_reactants": {"enthalpy_at_298_K_kJ_per_mol": {"ωB97M-V": 175.9, "PBE0-D3(BJ)": 163.2, "r²SCAN-D4": 165.9, "ωB97M(2)": 170.8, "CCSD(T)": 174.3}, "agreement": "The 5 values agree on its sign. They span 13 kJ/mol, or 7% of ωB97M-V's.", "its_parts_kJ_per_mol": {"ωB97M-V electronic energy": 181.1, "spin–orbit shift": -0.5, "PBE0-D3(BJ) zero-point energy": -3.4, "heating to 298 K": -1.4}, "PBE0-D3(BJ)_entropy_at_298_K_J_per_mol_K": 201, "ωB97M-V_Gibbs_energy_at_1_bar_kJ_per_mol": {"298 K": 116, "500 K": 74, "700 K": 33}, "D3(BJ)_dispersion's_part_of_PBE0's_value_kJ_per_mol": 28.0}, "ceilings_on_the_rate": {"method": "A rough ceiling, as no path was searched: the equilibrium constant, times the rate at which the two products would rejoin if every collision of hard spheres 5 Å across did so, and at most kT/h. A barrier to rejoining, a change of spin or the need to line up makes the real rate lower, perhaps by powers of ten. It's the forward rate alone, in the high-pressure limit, so a small molecule at a reactor's pressure can be far slower, and a surface far faster. The rates aren't checked against measurements, and an error of 10 kJ/mol changes one 8-fold at 300 °C. The methods share their entropies, whose error can be tenfold too, and isn't in the spread.", "200 °C": {"log10_of_the_rate_per_s": {"ωB97M-V": 0.5, "PBE0-D3(BJ)": 1.9, "r²SCAN-D4": 1.6, "ωB97M(2)": 1.0, "CCSD(T)": 0.6}, "spread_across_methods_in_powers_of_ten": 1.4, "in_ωB97M-V": {"set_by": "the products' parting", "ΔH_kJ_per_mol": 173, "log10_of_the_prefactor_of_exp(−ΔH/RT)_per_s": 19.6}}, "300 °C": {"log10_of_the_rate_per_s": {"ωB97M-V": 3.8, "PBE0-D3(BJ)": 5.0, "r²SCAN-D4": 4.8, "ωB97M(2)": 4.3, "CCSD(T)": 4.0}, "spread_across_methods_in_powers_of_ten": 1.1, "in_ωB97M-V": {"set_by": "the products' parting", "ΔH_kJ_per_mol": 171, "log10_of_the_prefactor_of_exp(−ΔH/RT)_per_s": 19.5}}, "400 °C": {"log10_of_the_rate_per_s": {"ωB97M-V": 6.2, "PBE0-D3(BJ)": 7.2, "r²SCAN-D4": 7.0, "ωB97M(2)": 6.6, "CCSD(T)": 6.3}, "spread_across_methods_in_powers_of_ten": 1.0, "in_ωB97M-V": {"set_by": "the products' parting", "ΔH_kJ_per_mol": 170, "log10_of_the_prefactor_of_exp(−ΔH/RT)_per_s": 19.4}}}, "species": [{"species": "[Sn(OEt)2]2", "name": "diethoxotin dimer", "formula": "C8H20O4Sn2", "spin": "singlet", "starts_relaxed": {"by the learned potential": 80, "by DFT, until clearly higher": 3}, "in_PBE0-D3(BJ)": {"bonds_to_the_centre": [{"ligand": "OEt", "count": 2, "binds": "bridging", "distances_Å": {"Sn–O": [2.158, 2.173]}, "sum_of_those_bonds'_orders": 0.92, "ligand's_intrinsic_charge_e": -0.43}, {"ligand": "OEt", "count": 2, "distances_Å": {"Sn–O": 1.991}, "bond_order": 0.78, "relaxed_force_constant_N_per_m": 261, "ligand's_intrinsic_charge_e": -0.51}], "angles_degrees": {"O–Sn–O": [72, 92, 96]}, "distance_between_the_centres_Å": 3.498, "bond_order_between_the_centres": 0.05, "centre's_charge_e": {"intrinsic": 0.94, "Bader": 1.37}, "dipole_moment_D": 0.2, "highest_filled_level_eV": -6.64, "orbital_gap_eV": 5.24, "zero_point_energy_kJ_per_mol": 736.1, "entropy_at_298_K_J_per_mol_K": 655, "strongest_harmonic_infrared_bands_[cm⁻¹,km/mol]": [[446, 179], [1091, 344], [1143, 294], [2959, 122], [3004, 124]], "atoms_Å": "Sn 0.000 0.000 0.000; C 3.892 0.892 0.885; C 2.882 -0.146 1.315; O 2.073 -0.556 0.225; H 4.506 1.204 1.733; H 3.392 1.773 0.478; H 4.553 0.492 0.114; H 2.238 0.257 2.107; H 3.381 -1.024 1.739; C 0.863 1.621 -3.893; C 1.278 0.965 -2.595; O 0.259 1.096 -1.641; H -0.037 1.148 -4.291; H 1.656 1.541 -4.640; H 0.645 2.678 -3.730; H 2.205 1.425 -2.227; H 1.517 -0.093 -2.787; Sn 2.383 -2.414 -0.857; C -1.548 -3.132 -1.989; C -0.432 -2.154 -2.272; O 0.304 -1.854 -1.096; H -2.110 -3.343 -2.901; H -1.152 -4.073 -1.604; H -2.240 -2.727 -1.248; H 0.251 -2.568 -3.024; H -0.830 -1.224 -2.692; C 0.081 -4.262 1.735; C 1.249 -3.304 1.845; O 2.170 -3.486 0.805; H 0.438 -5.293 1.713; H -0.597 -4.147 2.585; H -0.481 -4.073 0.819; H 0.867 -2.272 1.875; H 1.769 -3.465 2.798"}}, {"species": "Sn(OEt)2", "name": "diethoxotin", "formula": "C4H10O2Sn", "spin": "singlet", "spins_tried": ["singlet", "triplet"], "starts_relaxed": {"by the learned potential": 38, "by DFT, until clearly higher": 6}, "in_PBE0-D3(BJ)": {"bonds_to_the_centre": [{"ligand": "OEt", "count": 1, "distances_Å": {"Sn–O": 1.966}, "bond_order": 0.88, "relaxed_force_constant_N_per_m": 305, "ligand's_intrinsic_charge_e": -0.46}, {"ligand": "OEt", "count": 1, "distances_Å": {"Sn–O": 1.987}, "bond_order": 0.81, "relaxed_force_constant_N_per_m": 282, "ligand's_intrinsic_charge_e": -0.49}], "angles_degrees": {"O–Sn–O": [94]}, "centre's_charge_e": {"intrinsic": 0.95, "Bader": 1.3}, "dipole_moment_D": 1.72, "highest_filled_level_eV": -7.21, "orbital_gap_eV": 5.26, "zero_point_energy_kJ_per_mol": 366.4, "entropy_at_298_K_J_per_mol_K": 428, "strongest_harmonic_infrared_bands_[cm⁻¹,km/mol]": [[538, 94], [1097, 153], [1129, 180], [1142, 144], [3021, 116]], "atoms_Å": "Sn 0.000 0.000 0.000; C 3.244 -1.552 -1.039; C 1.962 -1.413 -1.831; O 0.826 -1.480 -0.996; H 3.239 -2.476 -0.460; H 3.360 -0.708 -0.355; H 4.109 -1.567 -1.707; H 1.880 -2.230 -2.556; H 1.980 -0.472 -2.391; C 2.509 3.099 0.440; C 1.256 2.723 -0.320; O 1.275 1.365 -0.677; H 3.394 2.866 -0.154; H 2.518 4.167 0.672; H 2.574 2.543 1.378; H 1.185 3.324 -1.235; H 0.371 2.976 0.286"}}], "notes_on_the_results": {"remarks": ["The dimer is bridged by 2 OEt."]}, "run_times": ["search over shapes, conformers and spins, with the learned potential OrbMol-v2, 2 runs (17 to 34 atoms): 129 to 491 s each on 4 vCPUs (AMD EPYC).", "PBE0-D3(BJ) relaxations and vibrations, in the DFT code (34 atoms): 983 s on 16 vCPUs (AMD EPYC).", "single points in four functionals, with PBE0's charges and bond orders, in the DFT code (34 atoms): 306 s on 16 vCPUs (AMD EPYC).", "PBE0-D3(BJ) relaxations and vibrations, in the DFT code (17 atoms): 427 s on 8 vCPUs (AMD EPYC).", "single points in four functionals, with PBE0's charges and bond orders, in the DFT code (17 atoms): 134 s on 8 vCPUs (AMD EPYC).", "PBE0 single points without and with spin–orbit coupling, in the DFT code (34 atoms): 36 s on 16 vCPUs (AMD EPYC).", "CCSD(T) in a triple-zeta basis, and MP2 in a quadruple-zeta one, in the DFT code (34 atoms): 74 s on one H200.", "PBE0 single points without and with spin–orbit coupling, in the DFT code (17 atoms): 15 s on 4 vCPUs (AMD EPYC).", "CCSD(T) in a triple-zeta basis, and MP2 in a quadruple-zeta one, in the DFT code (17 atoms): 327 s on 16 vCPUs (AMD EPYC)."]}